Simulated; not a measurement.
{"step": "Mo(CH3NCH2)(N(CH3)2)3* → Mo(N(CH3)2)3* + CH3NCH2*", "face": "β-Mo₂N(001)", "about": "Part of a network of reactions for the thermal atomic layer deposition of Mo2N on itself. The slab was cut from the crystal at rev-vdW-DF2's lattice (a = 4.244, c = 7.987 Å), and is 10.3 Å thick, with its lowest 67% of atoms held and Mo and N outermost. In rev-vdW-DF2 it had the lowest surface energy of 12 endings with the film's own formula, of 8 low-index faces that aren't polar, each in its smallest cell. In rev-vdW-DF2's tests of this slab with Cl, CO and an adatom, a finer k-mesh than the energies' moved an energy of adsorption by up to 0.03 eV (1.3%), a wider cell (where the site was the same) by 0.01 eV (0.4%), and more held layers by 0.01 eV (0.6%), where the percentages are of those energies' mean size. In rev-vdW-DF2 3.5% of the bulk crystal's phonon modes are imaginary, down to 125i cm⁻¹, so it may distort, though this slab didn't. By that functional's static energies this ending would take up more N wherever the film is stable, so a lone fragment here binds to a face that would probably be partly covered. Vibrations are taken on a rigid slab, so by the reduced mass the stretch of a bond to one of its N, other than H's, can be a quarter or more too low. The film is taken to be this form of the crystal, though it may grow in another, or be amorphous.", "method": "Plane-wave PAW DFT in our DFT code. rev-vdW-DF2 made the structures and vibrations, from starts that learned potentials proposed, and r²SCAN+rVV10, optB88-vdW and RPBE are single points on those structures. optB88-vdW is close kin to rev-vdW-DF2, so their agreement shows little, and RPBE has no dispersion, so it binds large fragments too weakly. A star marks what is adsorbed. Each fragment is alone in its cell on a clean face, where a film that grows is crowded and rough. Energies are electronic, with no zero-point energy unless they say so. The slab is Mo108N54, with its lowest 108 atoms held, in a cell of 1.62 nm² by 30 Å, with a dipole correction. Its k-mesh is 2×2 shifted for structures and 2×2 shifted for energies, which are extrapolated from a Gaussian smearing of 0.2 eV. Each energy had a search for lower electronic states. rev-vdW-DF2's also tested for a magnet, and the other methods have spin only where it found one. Wavenumbers are with the slab held still, so by the reduced mass the stretch of a bond to one of its atoms is too low, by up to about half where that atom is much the lighter. Reactants and products are each at their lowest found, and apart, from runs that aren't among those timed here. Atoms count as bonded within 1.22 times the sum of their covalent radii plus 0.1 Å, and hollows of different stacking aren't told apart.", "search": "The learned potential PET-MAD began 18 scans and 40 guesses with the bonds half made, and refined the lowest, which it also tried at 24 other places. Another learned potential climbed from 32 copies of the lowest tops. DFT tried 3 of the lowest paths, and a lower one may exist. Moves between sites and conformers are taken to be faster than the step. One calculator jumped between all these structures, which is the likely cause of any warning on its trajectory's energy.", "known_errors": ["Against 15 barriers of small molecules on Ru, Rh, Ir and NiAl, derived from measurements (three are those of functionals that match molecular beams, one of them RPBE), the mean absolute error was 0.41 eV (46% of the mean size) in rev-vdW-DF2, 0.50 (55%) in r²SCAN+rVV10, 0.35 (39%) in optB88-vdW and 0.16 (18%) in RPBE. On average rev-vdW-DF2 put the 7 from the gas 0.56 eV (77%) too low, the 5 splittings on the surface 0.29 eV (31%) too low and the 3 recombinations 0.28 eV (22%) too high. In rev-vdW-DF2, 29 differences between them of over 0.2 eV (0.87 on average) were 58% off, and 86% had the right sign. So rev-vdW-DF2 missed our pass mark (0.2 eV and 25%, with differences under 50% off and 85% right in sign). RPBE met it. Trends between faces are barely tested. No measured case had a halogen, a precursor or a large ligand, or was on Mo or a silicide.", "In all 26 whole reactions that were checked against tabulated enthalpies (of metal halides, carbonyls and RuO₄), all four methods put the way from the gaseous precursor to the film too far uphill, by a mean 1.6 to 1.9 eV a molecule (47% to 57% of the mean size). Their spread doesn't show this error, and how it's shared among the steps is unknown.", "A random 162 steps were searched again on PET-MAD alone, about three times as hard and from another seed. In rev-vdW-DF2 its top was over 0.1 eV lower (about 14% of a typical barrier) in 24, and that much higher in 11. Only 10 of the lower ones were converged saddles that lead to the products, and those were at most 0.5 eV lower.", "As a test of the program alone, VASP made r²SCAN+rVV10 single points on the same structures for 1099 steps of smaller fragments without spin. Its barriers differed from our DFT code's by a mean 0.004 eV (0.6% of their mean size), and by at most 0.03."], "outcome": "The top is a saddle that was converged on DFT's forces, with a negative curvature along its mode. DFT relaxations from its two sides gave the structures before and after it. Those could stop at 0.05 eV/Å, so either may be a shelf and no true minimum.", "top_above_the_reactants_eV": {"rev-vdW-DF2": 0.49, "r²SCAN+rVV10": 0.51, "optB88-vdW": 0.48, "RPBE": 0.41, "range": "0.10 eV, 21% of their mean size (0.03 eV without RPBE)"}, "reaction_energy_eV": {"rev-vdW-DF2": -1.55, "r²SCAN+rVV10": -1.45, "optB88-vdW": -1.59, "RPBE": -1.94, "range": "0.49 eV, 30% of their mean size (0.14 eV without RPBE)", "signs": "agree"}, "rates": {"about": "By transition-state theory, at kT/h over the highest in free energy of the top and the two sides, with no tunnelling, diffusion or count of equivalent paths. Where two fragments meet, a constant is per site, and is to be multiplied by both coverages. The adsorbate's atoms vibrate harmonically on a rigid slab, with imaginary modes and those under 50 cm⁻¹ raised to that, which understates the entropy of what is loosely bound.", "°C": [200, 300, 400], "forward": {"rev-vdW-DF2_zero_point_change_to_the_top_eV": -0.03, "rev-vdW-DF2_prefactor_over_the_top_at_300_°C_per_s": "4.6e+12", "log10_rate_constant_per_s": {"rev-vdW-DF2": [7.7, 8.6, 9.2], "r²SCAN+rVV10": [7.5, 8.4, 9.1], "optB88-vdW": [7.8, 8.7, 9.3], "RPBE": [8.6, 9.3, 9.9], "range": [1.1, 0.9, 0.8], "range_without_RPBE": [0.3, 0.3, 0.2]}}, "backward": {"rev-vdW-DF2_zero_point_change_to_the_top_eV": -0.03, "rev-vdW-DF2_prefactor_over_the_top_at_300_°C_per_s": "9.2e+11", "log10_rate_constant_per_s": {"rev-vdW-DF2": [-9.4, -5.7, -3.1], "r²SCAN+rVV10": [-8.6, -5.0, -2.5], "optB88-vdW": [-9.7, -5.9, -3.3], "RPBE": [-12.7, -8.4, -5.4], "range": [4.1, 3.4, 2.9], "range_without_RPBE": [1.1, 0.9, 0.8]}}}, "in_rev-vdW-DF2": {"apart": {"Mo(CH3NCH2)(N(CH3)2)3*": "Mo to 4 Mo and 1 N; C to 1 Mo; H to 1 Mo; N to 1 Mo (×3)", "Mo(N(CH3)2)3*": "Mo to 4 Mo; N to 1 Mo (×2)", "CH3NCH2*": "C to 2 Mo; H to 1 Mo; N to 2 Mo"}, "along_the_path": {"before": {"eV_against_the_top_on_the_structures_mesh": -0.43, "parting_Mo1–N5_Å": 2.19, "bonded": "Mo to 4 Mo and 1 N; C to 1 Mo; N to 1 Mo (×3)"}, "top": {"eV_against_the_top_on_the_structures_mesh": 0.0, "parting_Mo1–N5_Å": 2.98, "bonded": "Mo to 4 Mo and 1 N; C to 2 Mo; H to 1 Mo; N to 1 Mo (×3)"}, "after": {"eV_against_the_top_on_the_structures_mesh": -0.56, "parting_Mo1–N5_Å": 3.78, "bonded": "Mo to 4 Mo and 1 N; C to 2 Mo; H to 1 Mo; N to 2 Mo; N to 1 Mo (×2)"}}, "at_the_top": {"bonds_to_the_slab_Å": {"Mo1–N(s)": [2.03], "Mo1–Mo(s)": [2.57, 2.64, 3.29, 3.31], "C2–Mo(s)": [2.21, 2.66], "H4–Mo(s)": [2.02], "N5–Mo(s)": [2.09], "N23–Mo(s)": [2.18], "N32–Mo(s)": [2.18]}, "own_bonds_Å": {"C2–H4": 1.2, "C2–N5": 1.44, "N5–C6": 1.46, "Mo1–N14": 2.06, "C10–N14": 1.46, "N14–C15": 1.45, "Mo1–N23": 2.18, "C19–N23": 1.47, "N23–C24": 1.47, "Mo1–N32": 2.12, "C28–N32": 1.47, "N32–C33": 1.46}, "bader_charge_e": -0.97, "bader_charges_e": {"Mo1": 1.35, "C2": 0.0, "N5": -1.1, "C6": 0.31, "C10": 0.33, "N14": -1.05, "C15": 0.35, "C19": 0.3, "N23": -1.06, "C24": 0.32, "C28": 0.29, "N32": -1.04, "C33": 0.26}, "work_function_eV": {"clean": 4.16, "with_it": 3.5}, "d_band_centre_of_the_bonded_atoms_when_clean_eV": -0.3, "largest_move_of_a_slab_atom_Å": 0.23, "wavenumbers_cm-1": "194i 66 71 81 101 122 138 150 169 175 178 185 196 211 214 224 229 233 251 255 263 275 280 289 302 312 325 338 343 358 389 403 471 483 509 518 531 543 607 895 904 905 928 983 988 1000 1022 1043 1046 1059 1064 1085 1088 1095 1103 1110 1112 1114 1123 1173 1180 1206 1213 1328 1362 1369 1375 1376 1379 1391 1400 1405 1406 1409 1418 1419 1425 1429 1432 1436 1438 1442 1451 1454 1471 1965 2664 2790 2830 2832 2844 2851 2856 2867 2869 2883 2903 2911 2913 2918 2930 2960 2965 2988 3006 3010 3038 3088", "structure_Å": "Mo1 0.00 0.00 1.74; C2 -2.69 1.83 1.51; H3 -2.92 1.34 2.47; H4 -3.63 2.57 1.51; N5 -1.47 2.59 1.52; C6 -1.22 3.40 2.71; H7 -0.94 2.74 3.56; H8 -0.40 4.11 2.53; H9 -2.13 3.97 3.00; C10 -1.81 0.06 4.24; H11 -2.50 -0.22 3.44; H12 -2.21 0.95 4.76; H13 -1.82 -0.77 4.98; N14 -0.46 0.29 3.73; C15 0.42 0.43 4.87; H16 0.38 -0.47 5.53; H17 0.13 1.29 5.51; H18 1.46 0.58 4.57; C19 2.33 1.91 2.52; H20 2.46 1.99 3.62; H21 3.28 2.30 2.07; H22 1.51 2.57 2.21; N23 2.08 0.53 2.09; C24 3.15 -0.30 2.68; H25 3.21 -1.28 2.18; H26 4.13 0.19 2.55; H27 2.99 -0.47 3.76; C28 -1.16 -2.66 2.71; H29 -2.07 -2.09 2.50; H30 -1.33 -3.71 2.40; H31 -0.95 -2.65 3.79; N32 -0.02 -2.11 1.95; C33 1.14 -2.94 2.29; H34 0.92 -4.02 2.11; H35 2.02 -2.62 1.69; H36 1.43 -2.85 3.35; Mo(s) -0.36 -1.78 -0.18; Mo(s) -0.49 2.53 -0.32; N(s) -0.49 0.39 -0.19; Mo(s) -2.65 0.42 -0.19; Mo(s) 1.80 0.37 -0.06; Mo(s) -4.51 2.51 -0.31"}}, "notes": ["Whatever has over nine atoms other than H is in a wider cell than the rest. Each energy is taken against its own cell's clean slab."], "run_times": ["a search for a fragment's poses with the learned potential PET-MAD (198 atoms): 2,035 s on 16 vCPUs (AMD EPYC).", "a search for a step's saddles with the learned potential PET-MAD (198 atoms): 2,658 s on 16 vCPUs (Intel Xeon).", "rev-vdW-DF2 search for a saddle and its ends in our DFT code, with the learned potential PET-MAD choosing the steps (198 atoms): 3,169 s on 16 vCPUs (AMD EPYC).", "rev-vdW-DF2 relaxation of a slab in our DFT code (162 atoms): 446 s on 16 vCPUs (Intel Xeon).", "rev-vdW-DF2 single point on a slab in our DFT code, with a search for lower electronic states, 3 runs (162 to 198 atoms): 199 to 1,773 s each on 16 vCPUs (AMD EPYC, Intel Xeon).", "r²SCAN+rVV10 single point on a slab in our DFT code, with a search for lower electronic states, 2 runs (162 to 198 atoms): 333 to 519 s each on 16 vCPUs (AMD EPYC, Intel Xeon).", "optB88-vdW single point on a slab in our DFT code, with a search for lower electronic states, 2 runs (162 to 198 atoms): 121 to 229 s each on 16 vCPUs (AMD EPYC, Intel Xeon).", "RPBE single point on a slab in our DFT code, with a search for lower electronic states, 2 runs (162 to 198 atoms): 101 to 180 s each on 16 vCPUs (Intel Xeon).", "searches for saddles and their ends with a learned potential, and not DFT (198 atoms): 44 s on one shared H100.", "a run of our DFT code that needed more memory (198 atoms): 1,343 s on 16 vCPUs (AMD EPYC).", "rev-vdW-DF2 search for a saddle and its ends in our DFT code, with the learned potential PET-MAD choosing the steps (198 atoms): 1,975 s on 32 vCPUs (AMD EPYC).", "rev-vdW-DF2 force constants of an adsorbate by finite differences in our DFT code, 6 runs (198 atoms): 2,166 to 3,979 s each on 16 vCPUs (AMD EPYC, Intel Xeon)."]}